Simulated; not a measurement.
{"formula": "AgCu3In4Te8", "space_group": "P1", "property": "piezoelectric response", "method": {"name": "r²SCAN+rVV10, from the Berry phases and stresses of strained cells, the Born charges and the vibrations at Γ, at 0 K, with the response to a field in r²SCAN", "program": "dft", "known_error": "In our tests of r²SCAN on three crystals like wurtzite, d₃₃ was 2 to 20% from the measured one, and a soft crystal's coefficients, or those whose electrons' and atoms' parts largely cancel, can be much further off."}, "notes": ["The coefficients are the independent ones of one domain, in Voigt's notation, with x along a and y in the plane of a and b. e is for a held strain, and d for a free crystal. Both change sign in the inverted crystal.", "The remaining notes are on the crystal's structure and ground state.", "The ground state's two gaps alone don't show whether spin–orbit coupling has inverted the bands.", "r²SCAN+rVV10 puts Cu's and Ag's filled d levels too high, so such a compound's gap is typically 0.6 to 1.1 eV too narrow, and can close.", "With spin–orbit coupling a gap in r²SCAN+rVV10 is usually too narrow, unless the bands are inverted, so it needn't be nearer the real one than the gap without."], "caution": "Some of these results are doubtful; see the notes after them.", "structure": {"cell": {"a": 6.255, "b": 7.669, "c": 11.719, "alpha": 77.33, "beta": 74.52, "gamma": 65.94}, "sites": [["Ag", "1a", 0, 0, 0], ["Cu", "1a", -0.002, 0.5024, 0.4978], ["Cu", "1a", 0.7463, 0.1274, 0.3798], ["Cu", "1a", 0.7517, 0.6254, 0.8675], ["In", "1a", 0.2471, 0.3764, 0.1273], ["In", "1a", 0.2506, 0.8768, 0.6197], ["In", "1a", 0.5002, 0.2561, 0.7444], ["In", "1a", 0.4981, 0.7466, 0.2529], ["Te", "1a", 0.0875, 0.813, 0.4357], ["Te", "1a", 0.1013, 0.3305, 0.9322], ["Te", "1a", 0.3682, 0.2085, 0.5452], ["Te", "1a", 0.4005, 0.6872, 0.0475], ["Te", "1a", 0.6386, 0.064, 0.1994], ["Te", "1a", 0.6573, 0.5658, 0.6828], ["Te", "1a", 0.8674, 0.9218, 0.8163], ["Te", "1a", 0.8731, 0.4206, 0.3301]], "relaxed_in": "r²SCAN+rVV10", "starting_structure": "a calculated one from the Materials Project"}, "values": {"largest_longitudinal_e_C_per_m2": 0.04, "largest_longitudinal_d_pC_per_N": 0.8, "largest_shear_d_pC_per_N": 2.0, "size_of_hydrostatic_d_pC_per_N": 0.0, "largest_longitudinal_g_mV_m_per_N": 6.6, "largest_thickness_coupling_k2_percent": 0.0, "largest_shear_thickness_coupling_k2_percent": 0.1, "largest_clamped_film_e31f_C_per_m2": 0.05, "largest_harvesting_figure_GPa": 0.02, "e_C_per_m2": {"e11": 0.0, "e12": 0.02, "e13": -0.02, "e14": -0.02, "e15": 0.0, "e16": 0.0, "e21": 0.0, "e22": 0.0, "e23": 0.0, "e24": 0.0, "e25": -0.04, "e26": 0.03, "e31": 0.0, "e32": 0.0, "e33": 0.0, "e34": 0.0, "e35": -0.04, "e36": -0.01}, "d_pC_per_N": {"d11": 0.0, "d12": 0.4, "d13": -0.4, "d14": -0.6, "d15": 0.0, "d16": 0.1, "d21": 0.0, "d22": 0.0, "d23": 0.1, "d24": 0.0, "d25": -1.3, "d26": 1.2, "d31": -0.1, "d32": 0.0, "d33": 0.1, "d34": -0.1, "d35": -1.3, "d36": -0.4}}, "ground_state": {"method": "r²SCAN+rVV10", "program": "dft", "energy_above_hull_meV_per_atom": 2, "magnetic_order": "none"}, "notes_on_the_results": {"notes": ["Elastic constants, with the atoms free and no field: C₁₁ = 65.9, C₁₂ = 42.2, C₁₃ = 42.6, C₂₂ = 75.2, C₂₃ = 32.8, C₃₃ = 75.7, C₄₄ = 17.0, C₅₅ = 26.8 and C₆₆ = 26.7 GPa, among others.", "The longitudinal e is largest in size along (x, y, z) = (0.59, 0.77, −0.24), at +0.04 C/m². Of that, −0.66 comes from the electrons with the atoms held, and +0.70 from the atoms' shifts.", "A plate's most nearly longitudinal thickness vibration has a coupling k² of under 0.1%, however the plate is cut. A shear thickness vibration's k² is up to 0.1%, with the normal along (x, y, z) = (0.00, 0.29, 0.96). Its motion is along (x, y, z) = (1.00, 0.00, 0.00), with an e of 0.04 C/m² in size and a stiffness at zero field of 26.7 GPa. The static permittivity along that normal is 13.8.", "In a film that its substrate holds in the plane, the transverse coefficient e₃₁,f, which is the charge on its faces for a stretch in the plane, is up to 0.05 C/m² in size, with the film's normal along (x, y, z) = (0.00, 0.88, 0.47). With that normal, e₃₁,f is +0.05 C/m² for a stretch along (x, y, z) = (0.69, 0.34, −0.64), against −0.05 for one across that. Of the +0.05, −0.61 comes from the electrons with the atoms held, and +0.66 from the atoms' shifts. The harvesting figure e₃₁,f²/ε is under 0.1 GPa.", "In size, the largest longitudinal d is 0.8 pC/N, along (x, y, z) = (−0.56, 0.24, 0.79). The largest voltage coefficient g of a plate with electrodes on its faces, which is d over the free crystal's permittivity, both along its normal, is 6.6 mV m/N, along (x, y, z) = (−0.57, 0.24, 0.79). The largest shear coefficient of any cut is 2.0 pC/N in size, with the field along (x, y, z) = (0.00, 0.88, 0.47), and the shear in the plane normal to the field. The hydrostatic coefficient, which is the polarisation that an equal pressure on all sides gives, is 0.0 pC/N in size.", "No total e here reaches 0.1 C/m², and two programs' values can differ by 0.02 C/m², so e and the figures that follow from it are rough.", "A run warned that its k-mesh is coarse for the Berry phase, since the states at two neighbouring points overlap by only 0.69. So e and the figures that follow from it may be off, by an amount that we haven't tested.", "Spin–orbit coupling may invert the bands, and these values, which leave it out, could then be far off."]}, "run_times": {"this_property": ["r²SCAN+rVV10 finite-difference Γ-point phonons with their ground state (16 atoms, 90 k-points): 13 min on 16 vCPUs (AMD EPYC).", "r²SCAN DFPT permittivity and Born charges with their ground state (16 atoms, 90 k-points, further k-points of its own for the field's response): 5.3 min on 16 vCPUs (AMD EPYC).", "r²SCAN+rVV10 single point with Berry-phase polarisation, 13 runs (16 atoms, 192 k-points): 40 s to 3.2 min each on 16 vCPUs, summing to 22 min.", "Together these used 11 vCPU-hours."]}}